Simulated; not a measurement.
{"formula": "AlPO4", "space_group": "P2_1", "property": "effective masses", "method": {"name": "r²SCAN without spin–orbit coupling or phonons, as the bare bands' conductivity masses, averaged over each edge's carriers at 300 K", "program": "The DFT code and BoltzTraP2 26.3.1", "known_error": "We have no test on bands as narrow as its holes', whose masses depend strongly on the functional, and whose real carriers often hop as small polarons, while in our tests the electrons' masses of 12 semiconductors were 8% off HSE06's."}, "notes": ["A carrier's mass is the harmonic mean over directions.", "The distance to the next band is the least at one k-point, among the states within 0.1 eV of the edge.", "Values are capped at 50 mₑ. A heavier mass is only rough, and the interpolation's noise can make it far too light.", "Coordinates of k are in the reciprocal axes of the conventional cell.", "The remaining notes are on the crystal's structure and ground state.", "A real form can lie above another if it is made at high pressure or temperature. DFT can also misrank two forms, as r²SCAN puts rutile above anatase, and hcp Co above bcc.", "The gap in r²SCAN is typically 20 to 30% too narrow, by our tests."], "caution": "The crystal's structure or ground state is in some doubt; see the notes after the results.", "structure": {"cell": {"a": 5.091, "b": 8.316, "c": 4.984, "beta": 119.2}, "sites": [["Al", "2a", 0.1709, 0, 0.4251], ["P", "2a", 0.1738, 0.3741, 0.247], ["O", "2a", -0.0557, 0.3855, 0.9057], ["O", "2a", 0.0805, 0.482, 0.4346], ["O", "2a", 0.1923, 0.2005, 0.3494], ["O", "2a", 0.52, 0.9296, 0.7043]], "relaxed_in": "r²SCAN", "starting_structure": "a measured one from the Crystallography Open Database"}, "values": {"electron_mass_mₑ": 0.57, "electron_density_of_states_mass_mₑ": 0.57, "effective_density_of_conduction_states_at_300_K_per_cm3": 1.1e+19, "conduction_bottom_at": "Γ", "distance_to_the_next_conduction_band_eV": 2.1, "hole_mass_mₑ": 3.3, "hole_masses_by_direction_mₑ": {"along b": 1.6, "along c": 3.6, "normal to the bc plane": "over 50"}, "hole_density_of_states_mass_mₑ": 6.9, "effective_density_of_valence_states_at_300_K_per_cm3": 4.5e+20, "valence_top_at": "zone-boundary point k = (0.5, 0, 0)", "distance_to_the_next_valence_band_eV": 0.06}, "ground_state": {"method": "r²SCAN", "program": "dft", "energy_above_hull_meV_per_atom": 10, "magnetic_order": "none"}, "notes_on_the_results": {"notes": ["Holes, whose edge lies at the zone-boundary point k = (0.5, 0, 0): 1.60 mₑ along b, 3.58 along c and 250 normal to the bc plane, with a harmonic mean of 3.30. Their density-of-states mass, with all bands and valleys, is 6.86 mₑ. At the edge's own wavevector, the next band lies 0.46 eV lower. Among the states within 0.1 eV of the edge, that vertical distance falls to about 0.06 eV.", "The remaining notes are on the crystal's structure and ground state.", "The crystal's relaxation moved far from the starting structure.", "The crystal lies 10 meV per atom above another structure of this formula, a measured one (COD 9010367) in space group P3_121."]}, "run_times": {"this_property": ["r²SCAN single point with band energies, 5 runs (12 atoms, 48 k-points): from 8 s (bands at 100 k-points) to 23 s (bands at 320 k-points) on 16 vCPUs (AMD EPYC), summing to 66 s.", "r²SCAN single point with band energies (12 atoms, 48 k-points, bands at 1 k-point): 8 s on 4 vCPUs (AMD EPYC).", "BoltzTraP2, band interpolation and Boltzmann transport (12 atoms, 5 bands, 557 irreducible k-points): 7 s on 4 vCPUs (AMD EPYC).", "Together these used 19 vCPU-minutes."]}}